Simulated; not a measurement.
{"formula": "V2FePd5", "space_group": "Pbam", "property": "magnetic ground state among collinear orders", "method": {"name": "r²SCAN", "program": "dft", "known_error": "On metals of V to Ni other than oxides and halides in our tests, it told rightly whether a magnet has a net moment or is an antiferromagnet in 82 of 96, made strong magnets' net moments 14% too large on average, and gave moments to 13 of 22 that have no magnetic order. Its competing phases and elements may have used any of our builds. Put on one zero, their energies agreed within 0.13 meV per atom in nine of ten, but about one magnetic run in fifty ended in another state."}, "notes": ["The moments are spins alone, and a site's is that within a sphere whose radius is about 0.4 of its atom's shortest bond.", "A label such as Pd1 counts that element's sites, in the structure's order.", "The polarisation is averaged over about 0.1 eV.", "Moments that are too large can reverse the polarisation's sign, as they do in iron.", "r²SCAN puts the magnetic metals Cr, Fe and Co too low in energy beside many of their compounds, so one that has been made can seem unstable, most of all where that element is among its competing phases.", "In our tests r²SCAN made most magnetic metals' net moments too large, a few by over half. A weak moment can be several times too large, and even a large one may not be real."], "caution": "Some of these results are doubtful; see the notes after them.", "structure": {"cell": {"a": 5.463, "b": 10.937, "c": 3.836}, "sites": [["V", "4g", 0.2469, 0.125, 0], ["Fe", "2b", 0, 0, 0.5], ["Pd", "2d", 0, 0.5, 0.5], ["Pd", "4g", 0.2409, 0.8807, 0], ["Pd", "4h", 0.009, 0.2459, 0.5]], "relaxed_in": "r²SCAN", "starting_structure": "a calculated one from the Alexandria database"}, "values": {"magnetic_order": "ferrimagnetic", "kind_of_order_is_decided_in_this_method": true, "net_moment_μB_per_formula_unit": 0.7, "magnetisation_T": 0.071, "site_moments_μB": {"V": 1.92, "Fe": -3.23, "Pd1": -0.09, "Pd2": -0.11, "Pd3": -0.09}, "spin_polarisation_at_fermi_level_percent": 75, "list_of_orders": [{"order": "the ground state's order (spins opposed in all of the Fe–V pairs at 2.83 Å, none of the V–V pairs at 3.77 Å, none at 3.78 Å and all of the Fe–V pairs at 4.65 Å)", "energy_meV_per_magnetic_atom": -308}, {"order": "spins opposed in all of the Fe–V pairs at 2.83 Å, none of the V–V pairs at 3.77 Å, all at 3.78 Å and half of the Fe–V pairs at 4.65 Å", "energy_meV_per_magnetic_atom": -240}, {"order": "spins opposed in all of the Fe–V pairs at 2.83 Å, all of the V–V pairs at 3.77 Å, half at 3.78 Å and 1/4 of the Fe–V pairs at 4.65 Å", "energy_meV_per_magnetic_atom": -236}, {"order": "parallel spins", "energy_meV_per_magnetic_atom": 0}]}, "ground_state": {"method": "r²SCAN", "program": "dft", "energy_above_hull_meV_per_atom": 9}, "notes_on_the_results": {"notes": ["By their coarse meshes of k-points, the list's energies can be several meV off.", "Spins are opposed in all of the Fe–V pairs at 2.71 Å and in none of the Fe–Fe pairs at 3.84 Å.", "This is the lowest state found from 27 collinear starts. The list's distances and energies, per V or Fe atom, are from rougher runs with fewer k-points, on the structure to which parallel spins first relaxed. With the two compared states relaxed and with the full k-points, this state lies 292 meV per V or Fe atom below parallel spins. The list leaves out further states, from −228 up."]}}